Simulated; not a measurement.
{"formula": "Fe2Pd9Cu", "space_group": "P4/mmm", "property": "relaxed structure and formation energy", "method": {"name": "r²SCAN", "program": "dft", "known_error": "On magnetic metals in our tests, it missed measured formation enthalpies by 0.08 eV per atom and volumes by 2% on average. Its competing phases and elements may have used any of our builds. Put on one zero, their energies agreed within 0.13 meV per atom in nine of ten, but about one magnetic run in fifty ended in another state."}, "notes": ["A learned potential took the relaxation's first steps, and DFT finished it. No distortion of lower symmetry was looked for, except any that an order of spins or orbitals brings, so the crystal may be unstable against one.", "The hull is built from a list of measured and predicted phases of these elements, in the same method. Most of those were relaxed by a learned potential and then loosely by DFT, which in a few left the potential's cell as it was.", "In our tests the cohesive energies of 22 transition metals missed by 0.4 eV per atom on average, and a compound carries its elements' errors in proportion.", "The states at the Fermi level are averaged over about 0.1 eV.", "A label such as Pd1 counts that element's sites, in the structure's order.", "The formation energy is relative to ferromagnetic bcc Fe, fcc Pd (ferromagnetic in r²SCAN, unlike the real metal; the moments lower that metal by about 10 meV per Pd atom) and fcc Cu.", "Our list of phases has no other structure of this formula, so none was compared.", "r²SCAN puts the magnetic metals Cr, Fe and Co too low in energy beside many of their compounds, so one that has been made can seem unstable, most of all where that element is among its competing phases. In our tests, the formation energies of CoSb, Co₂P, Zr₂Co, HfCo₂, FeGe, FeSi and Cr₃Si lay about 0.1 to 0.2 eV per atom above measured ones, but those of Pt's alloys with Cr or Fe (CrPt₃, FePt, FePt₃ and Fe₃Pt) lay about as far below.", "r²SCAN can give a metal moments that are too large, or that the real one lacks, and can choose the wrong order."], "values": {"formation_energy_eV_per_atom": -0.125, "energy_above_hull_meV_per_atom": 22, "cohesive_energy_eV_per_atom": 4.3, "band_gap_eV": 0.0, "states_at_fermi_level_per_eV_per_atom": 0.77, "unenhanced_sommerfeld_coefficient_mJ_per_K2_per_mol_of_atoms": 1.81, "density_g_per_cm3": 10.96, "volume_Å3_per_atom": 14.31, "magnetic_order": "ferromagnetic", "kind_of_order_is_decided_in_this_method": true, "net_moment_μB_per_formula_unit": 9.68, "dimensions_of_bonding": 3, "is_polar": false, "nearest_neighbours_Å": {"Fe–Pd": 2.68, "Pd–Pd": 2.72, "Pd–Cu": 2.73}, "neighbours": {"Fe": "12 Pd (4 at 2.68, 4 at 2.73 and 4 at 2.76 Å) [cuboctahedron]", "Pd1": "4 Cu at 2.73 Å and 8 Pd at 2.74 Å [cuboctahedron]", "Pd2": "8 Pd (4 at 2.72 and 4 at 2.73 Å) and 4 Fe at 2.76 Å [cuboctahedron]", "Pd3": "8 Pd at 2.72 Å and 4 Fe at 2.73 Å [cuboctahedron]", "Pd4": "2 Fe at 2.68 Å, 8 Pd (2 at 2.72, 4 at 2.73 and 2 at 2.74 Å) and 2 Cu at 2.74 Å [cuboctahedron]", "Cu": "12 Pd (4 at 2.73 and 8 at 2.74 Å) [cuboctahedron]"}, "shortest_distances_of_other_pairs_Å": {"Fe–Cu": 3.8, "Fe–Fe": 3.86, "Cu–Cu": 3.86}, "lowest_mixture_of_other_formulas": [{"formula": "Fe2Pd7", "space_group": "Fmmm", "share_of_atoms": 0.375, "formation_energy_eV_per_atom": -0.157, "structure_is_by_analogy": true}, {"formula": "FePd6Cu2", "space_group": "Fmmm", "share_of_atoms": 0.375, "formation_energy_eV_per_atom": -0.145, "structure_is_by_analogy": true}, {"formula": "FePd5", "space_group": "Cmmm", "share_of_atoms": 0.25, "formation_energy_eV_per_atom": -0.135, "structure_is_from": "Alexandria"}], "energy_above_that_mixture_meV_per_atom": 22}, "structure": {"cell": {"a": 3.859, "c": 11.53}, "sites": [["Fe", "2g", 0, 0, 0.3293], ["Pd", "1c", 0.5, 0.5, 0], ["Pd", "2e", 0, 0.5, 0.5], ["Pd", "2h", 0.5, 0.5, 0.3342], ["Pd", "4i", 0, 0.5, 0.1681], ["Cu", "1a", 0, 0, 0]], "relaxed_in": "r²SCAN", "before_relaxation": {"source": "a calculated one from the Alexandria database", "space_group": "P4/mmm", "cell": {"a": 3.902, "c": 11.628}, "sites": [["Fe", "2g", 0, 0, 0.3293], ["Pd", "1c", 0.5, 0.5, 0], ["Pd", "2e", 0, 0.5, 0.5], ["Pd", "2h", 0.5, 0.5, 0.3345], ["Pd", "4i", 0, 0.5, 0.1685], ["Cu", "1a", 0, 0, 0]]}}, "run_times": {"relaxation_and_ground_state": ["The learned potential PET-OMat, first guess at the structure, which DFT may not use (12 atoms): 12 s on 4 vCPUs (Intel Xeon).", "r²SCAN single point, 5 runs (12 atoms): from 8 s (50 k-points, spin-polarised) to 36 s (256 k-points, spin-polarised, light settings) on 4 vCPUs (AMD EPYC), summing to 1.9 min.", "r²SCAN single point, 14 runs (spin-polarised): from 11 s (24 atoms, 128 k-points, light settings) to 63 s (48 atoms, 64 k-points, light settings) on 16 vCPUs, summing to 5.1 min.", "r²SCAN relaxation, 2 runs (spin-polarised, 5 steps): 19 s (12 atoms, 256 k-points) and 80 s (24 atoms, 324 k-points) on 16 vCPUs (AMD EPYC).", "r²SCAN single point (24 atoms, 324 k-points, spin-polarised): 6.1 min on 16 vCPUs (AMD EPYC).", "r²SCAN relaxation (24 atoms, 324 k-points, spin-polarised, 6 steps): 12 min on 32 vCPUs (AMD EPYC).", "r²SCAN single point with band energies (12 atoms, 648 k-points, bands at 126 k-points, spin-polarised): 23 s on 16 vCPUs (AMD EPYC).", "Together these used 9.8 vCPU-hours."]}}